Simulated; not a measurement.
{"conductor": "Au (fcc)", "boundary": "Σ75 (7-51)[11-2] symmetric tilt boundary", "disorientation_deg": 23.1, "series": ["The resistance of grain boundaries in Au (fcc): symmetric tilt about [11-2]", "The resistance of the Σ75 (7-51)[11-2] symmetric tilt boundary in cubic conductors"], "method": "Landauer transmission at zero bias between two semi-infinite perfect crystals, from plane-wave PAW DFT in our DFT code, in r²SCAN, PBEsol, LAK (the meta-GGA of Lebeda, Aschebrock and Kümmel) and PBEsol+SOC (with spin–orbit coupling), all on one structure. The junction's potential comes from a slab of 114 atoms, with about 15 Å or more of each crystal, k-points that span 38 Å or more, a Gaussian smearing of 0.1 eV and no search for lower electronic states. Each crystal's potential comes from a bulk run of its own. The plane waves fade out smoothly around 420 eV in r²SCAN, 330 eV in PBEsol, 570 eV in LAK and 330 eV in PBEsol+SOC. The conductance per area, G, is averaged over the electrons' energies at 300 K, with the atoms at rest, and is summed over 2,985 inequivalent k-points in r²SCAN, which the program refined. With G₁ and G₂ the perfect crystals' ballistic conductances, the specific resistance is 1/G − (1/G₁ + 1/G₂)/2, a formula that takes the arriving electrons' directions to be randomised. 1 fΩ m² is 10⁻¹⁵ Ω m². In r²SCAN, PBEsol, LAK and PBEsol+SOC we left out the program's second self-consistent run, at 300 K and on refined k-points.", "structure_found_by": "The clean boundary is flat, ordered and at 0 K. 8,340 trials on interatomic potentials, ranked by the learned potential PET-MAD, proposed its forms. r²SCAN relaxed the best in a periodic bicrystal, whose boundaries are about 13 Å apart, and this is the lowest that ended soundly, or the simplest that ties with it. It was then set between two perfect crystals at r²SCAN's lattice, which were held at the offset of that bicrystal's grains, and r²SCAN relaxed the 25 Å between them again, in a slab with about 7 Å or more of each.", "tests": "On 15 ordered grain boundaries in 11 conductors, 25 Å of each crystal in the slab changed the resistance by at most 0.5%. Relaxing a region about 10 Å thicker around each of those boundaries changed its resistance by at most 2%. As a second code, SIESTA with TBtrans repeated 200 of our smaller ordered boundaries in PBEsol, on the same structures and by the same formula. Of those, 95 had a guest, and 183 were drawn at random. It gave no result on 2 more. Our DFT code's whole resistance differed from SIESTA's by a median 1.3%, and by at most 20%.", "lab_check": "This method missed its lab check. As a share of what measured polycrystals show for each boundary crossed, which is itself uncertain by up to twofold, the median resistance of clean coincidence boundaries was about 90% in Al, 20% in Cu and 20% in Ni. Against less certain measurements it was about 50% in Au and 80% in Mo. Aluminium's coherent twin resisted 9 times as much as in its one measurement, in each of two programs. Earlier studies by this method missed too, as real boundaries in bulk metals resisted more than the calculated ones.", "doubts": ["Some of these results are doubtful; see the notes after them."], "results": {"r²SCAN": {"specific_resistance_fOhm_m2": 0.0734, "conductance_per_fOhm_m2": 0.84, "perfect_crystal's_ballistic_conductance_per_fOhm_m2": 0.895, "percent_of_channels_reflected": 6.16, "program's_estimate_of_the_k_sum's_error_in_the_conductance_percent": 0.2}, "PBEsol": {"specific_resistance_fOhm_m2": 0.0852, "conductance_per_fOhm_m2": 0.8296, "perfect_crystal's_ballistic_conductance_per_fOhm_m2": 0.893, "percent_of_channels_reflected": 7.07, "program's_estimate_of_the_k_sum's_error_in_the_conductance_percent": 0.2}, "LAK": {"specific_resistance_fOhm_m2": 0.064, "conductance_per_fOhm_m2": 0.8482, "perfect_crystal's_ballistic_conductance_per_fOhm_m2": 0.897, "percent_of_channels_reflected": 5.43, "program's_estimate_of_the_k_sum's_error_in_the_conductance_percent": 0.2}, "PBEsol+SOC": {"specific_resistance_fOhm_m2": 0.0986, "conductance_per_fOhm_m2": 0.8189, "perfect_crystal's_ballistic_conductance_per_fOhm_m2": 0.891, "percent_of_channels_reflected": 8.07, "program's_estimate_of_the_k_sum's_error_in_the_conductance_percent": 0.3}}, "range_across_methods_as_percent_of_their_mean": 43.1, "resistivity_that_one_such_boundary_across_a_line_every_10_nm_would_add_uOhm_cm": {"r²SCAN": 0.734, "PBEsol": 0.852, "LAK": 0.64, "PBEsol+SOC": 0.986}, "copper_calculated_likewise": {"boundary": "Σ75 (7-51)[11-2] symmetric tilt boundary", "specific_resistance_fOhm_m2": {"r²SCAN": 0.0891, "PBEsol": 0.0888, "LAK": 0.0923}, "this_boundary's_over_that": {"r²SCAN": 0.82, "PBEsol": 0.96, "LAK": 0.69}}, "the_boundary": {"about": "In r²SCAN, for the clean boundary in the periodic bicrystal. A bond joins atoms within 3.52 Å. An atom is disturbed if its neighbours lie, as a root mean square, over a tenth of the shortest bond from their places in either grain. The grains are distorted even in their middles, so the bicrystal's two boundaries interact. ", "lattice_constants_A": [4.124, 4.124, 4.124], "energy_J_m2": 0.351, "excess_volume_A3_per_A2": 0.26, "repeat's_area_A2": 36.8, "the_boundary's_plane_is": "a glide plane", "disturbed_atoms_per_nm2": 54.3, "net_bonds_missing_per_nm2": -2.7, "shortest_distances_A": {"bicrystal": {"Au–Au": 2.76}, "bulk": {"Au–Au": 2.92}}}, "its_electrons": {"method": "r²SCAN", "percent_reflected_at_0.15_eV_below_the_Fermi_level_at_it_and_0.15_eV_above": [5.3, 6.1, 7.3], "least_and_most_Bader_charge_e": {"between_the_crystals": {"Au": [-0.01, 0.01]}, "in_the_lower_crystal": {"Au": 0.0}}}, "structure": {"repeat_in_the_plane_A": [[5.0514, 0.0, 0.0], [-2.5257, 7.2911, 0.0]], "lower_crystal": {"fills_the_heights_below_A": 0.128, "vectors_A": [[-5.0514, 0.0, 0.0], [-2.5257, -7.2911, 0.0], [1.6838, 2.3332, 0.4763]], "atoms_A": [["Au", 0.421, 6.125, 6.081]]}, "atoms_between_A": [["Au", 2.952, -0.004, 0.366], ["Au", -0.421, 2.337, 0.832], ["Au", 1.261, 4.663, 1.328], ["Au", -2.096, 6.991, 1.791], ["Au", 2.104, 2.048, 2.256], ["Au", -1.269, 4.367, 2.77], ["Au", 0.432, 6.693, 3.223], ["Au", -0.417, 1.76, 3.667], ["Au", 1.245, 4.075, 4.228], ["Au", -2.092, 6.391, 4.651], ["Au", 2.124, 1.481, 5.07], ["Au", -1.303, 3.793, 5.703], ["Au", 0.427, 6.107, 6.085], ["Au", 4.684, 1.212, 6.455], ["Au", 1.184, 3.541, 7.202], ["Au", 2.94, 5.86, 7.533], ["Au", 2.213, 0.976, 7.832], ["Au", 3.644, 3.342, 8.734], ["Au", 0.401, 5.667, 8.987], ["Au", 4.803, 0.808, 9.205], ["Au", 1.037, 3.202, 10.291], ["Au", 2.916, 5.547, 10.454], ["Au", 2.342, 0.714, 10.579], ["Au", 3.499, 3.134, 11.858], ["Au", 0.387, 5.489, 11.909], ["Au", 4.912, 0.696, 11.951], ["Au", 2.386, 0.696, 13.324], ["Au", 2.913, 5.489, 13.367], ["Au", 0.973, 3.134, 13.418], ["Au", 4.868, 0.714, 14.697], ["Au", 0.39, 5.547, 14.822], ["Au", 3.562, 3.202, 14.984], ["Au", 2.278, 0.808, 16.071], ["Au", 2.926, 5.667, 16.289], ["Au", 1.118, 3.342, 16.542], ["Au", 4.738, 0.976, 17.443], ["Au", 0.415, 5.86, 17.743], ["Au", 3.71, 3.541, 18.073], ["Au", 2.159, 1.212, 18.82], ["Au", -2.098, 6.107, 19.19], ["Au", 1.223, 3.793, 19.573], ["Au", -0.402, 1.481, 20.206], ["Au", 0.433, 6.391, 20.625], ["Au", -1.28, 4.075, 21.047], ["Au", 2.109, 1.76, 21.608], ["Au", -2.093, 6.693, 22.052], ["Au", 1.257, 4.367, 22.505], ["Au", -0.421, 2.048, 23.02], ["Au", 0.429, 6.991, 23.484], ["Au", -1.265, 4.663, 23.948], ["Au", 2.105, 2.337, 24.444], ["Au", 0.426, -0.004, 24.909]], "upper_crystal": {"fills_the_heights_above_A": 25.148, "vectors_A": [[5.0514, 0.0, 0.0], [2.5257, 7.2911, 0.0], [-1.6838, -2.3332, 0.4763]], "atoms_A": [["Au", 2.105, 1.167, 18.718]]}}, "notes_on_the_results": {"doubts": ["Its disturbed atoms lie in separate layers, or spread over more than 9 Å, so it may include a fault beside the named boundary, and its values are those of the whole.", "Few or none of the search's random starts led straight to this form, so a lower one may well exist.", "The bicrystal in which it was searched was distorted even in its grains' middles, so thicker grains may have another form.", "Most of that bicrystal's atoms fit neither grain, so this is a wide layer, whose form may depend on the cell.", "An atom moved by 0.3 Å in the last relaxation, so this form differs from the bicrystal's."]}, "run_times": ["r²SCAN relaxation between two leads, in our DFT code (82 atoms): 19 s on one H100.", "r²SCAN transmission in our DFT code (114 atoms): 254 s on one H100.", "PBEsol transmission in our DFT code (114 atoms): 197 s on one H100.", "LAK transmission in our DFT code (114 atoms): 306 s on one H100.", "PBEsol+SOC transmission in our DFT code (114 atoms): 1,007 s on one H100."]}